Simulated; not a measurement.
{"formula": "CoRu2Ir3", "space_group": "P2_1/m", "property": "Bader charges", "method": {"name": "r²SCAN, with Bader's analysis of the density", "program": "our DFT code", "known_error": "In our tests on over 100 crystals, our DFT code's and VASP's mean charges of an element differed by 0.01 e in the median, and by about 0.3 e at most, in perchlorates, where our DFT code's match a calculation with all the electrons."}, "notes": ["Sites are numbered by element in the order of the structure's list, and are given only where an element's atoms differ by 0.05 e or more.", "A Bader charge is not an oxidation state: in a salt it's usually smaller, and in an alloy it also counts how the atoms share the space.", "Our own script averages the atoms' charges, and gives any maximum of the density on a bond between two like atoms of a non-metal or metalloid to those atoms.", "Electrons between the atoms, as in an electride, count as an atom's unless the density has a maximum there.", "The values leave out spin–orbit coupling.", "The remaining notes are on the crystal's structure and ground state.", "r²SCAN puts the magnetic metals Cr, Fe and Co too low in energy beside many of their compounds, so one that has been made can seem unstable, most of all where that element is among its competing phases.", "r²SCAN can give a metal moments that are too large, or that the real one lacks, and can choose the wrong order."], "structure": {"cell": {"a": 5.351, "b": 3.765, "c": 8.023, "beta": 90.23}, "sites": [["Co", "2e", 0.1261, 0.25, 0.2519], ["Ru", "2e", 0.1203, 0.25, 0.5834], ["Ru", "2e", 0.6244, 0.25, 0.9203], ["Ir", "2e", 0.1211, 0.25, 0.9139], ["Ir", "2e", 0.6241, 0.25, 0.2483], ["Ir", "2e", 0.6314, 0.25, 0.5831]], "relaxed_in": "r²SCAN", "starting_structure": "a calculated one from the Alexandria database"}, "values": {"mean_charges_e": {"Co": 0.42, "Ru": 0.23, "Ir": -0.29}, "charges_of_unlike_sites_e": {"Ru1": 0.19, "Ru2": 0.26}, "mean_basin_volumes_Å3": {"Co": 9.8, "Ru": 12.9, "Ir": 15.1}}, "ground_state": {"method": "r²SCAN", "program": "our DFT code", "energy_above_hull_meV_per_atom": 68, "magnetic_order": "antiferromagnetic"}, "run_times": {"this_property": ["Our DFT code, r²SCAN single point with Bader charges (24 atoms, 280 k-points, spin-polarised): 2.7 min on 16 vCPUs (AMD EPYC)."]}}